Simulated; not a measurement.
{"formula": "Pd2RhSe6", "space_group": "C2/m", "property": "optical response and colour of a metal", "method": {"name": "r²SCAN+rVV10", "program": "dft", "known_error": "In our tests on 21 metals, its reflectance near 633 nm missed the measured one by 4 percentage points in the median, but by 19 to 28 in copper, TiN and AuAl₂, and in an earlier test by 38 in VN."}, "notes": ["The spectrum is that of independent particles, without local fields or spin–orbit coupling. The free electrons' damping isn't calculated, but taken as 0.1 eV. The transitions between bands are smeared by 0.1 eV, and their lifetimes, which would smooth peaks and dips, are left out.", "A reflectance is a flat surface's at normal incidence, and the colour is that of its mirror reflection in daylight. They and ε are means over polarisations. The film is free-standing and has that mean ε, and the sunlight is AM1.5G. The sphere is far smaller than the wavelength, and a value for a range is a mean over photon energy.", "Local fields would change ε most for light polarised perpendicular to its layers.", "The lowest plasmon is taken as the first energy at which ε₁ rises through zero with an ε₂ under 2, or under 5 if that zero is sharp. The strongest peak of energy loss can lie far higher. Over 8 eV ε₁ often grazes zero, so the plasmon can be many eV wide, and another zero could have counted. Its energy hasn't been tested against measurement."], "structure": {"cell": {"a": 10.807, "b": 3.756, "c": 11.11, "beta": 121.17}, "sites": [["Pd", "4i", 0.3321, 0, 0.6673], ["Rh", "2a", 0, 0, 0], ["Se", "4i", 0.0977, 0, 0.4358], ["Se", "4i", 0.234, 0, 0.2253], ["Se", "4i", 0.4351, 0, 0.1039]], "relaxed_in": "r²SCAN+rVV10", "starting_structure": "a calculated one from the Alexandria database"}, "values": {"unscreened_plasma_energy_of_free_electrons_eV": 2.57, "least_unscreened_plasma_energy_over_polarisations_eV": 1.24, "polarisation_of_plasmon_and_onset": "in the direction in which the crystal conducts best", "lowest_plasmon_eV": 20.14, "interband_onset_eV": null, "reflectance_percent": {"450 nm": 52, "550 nm": 53, "633 nm": 52, "650 nm": 52}, "permittivity_at_633_nm": {"ε1": 3.2, "ε2": 21}, "interband_ε2": {"0.5 eV": 19, "0.75 eV": 22, "1 eV": 21, "1.25 eV": 25, "1.5 eV": 24, "2 eV": 21, "3 eV": 14, "5 eV": 4.9}, "colour_CIELAB": {"L*": 78, "a*": 0, "b*": 0, "C*": 0}, "sunlight_absorbed_by_an_opaque_piece_percent": 48, "daylight_through_a_10_nm_film_percent": 24, "width_of_hyperbolic_range_eV": 0.0, "absorption_of_a_small_sphere_in_water_um2_per_um3": {"400 to 700 nm": 14, "700 to 1350 nm": 4.4}, "mean_interband_ε2_from_800_to_2500_nm": 22}, "ground_state": {"method": "r²SCAN+rVV10", "program": "dft", "energy_above_hull_meV_per_atom": 59, "magnetic_order": "none"}, "notes_on_the_results": {"notes": ["The free electrons' plasma energy is 2.57 eV (3.3 along b, 2.8 at 14° from c and 1.2 at 45° from a). The plasmon is given for light polarised in the direction in which the crystal conducts best. That polarisation's ε₁ first rises through zero at 0.87 eV, but with an ε₂ of 17 that is too damped to count as a plasmon. The lowest zero that is sharp, or has little loss, is the plasmon at 20.14 eV.", "Up to 8 eV, the mean ε₂ of the transitions between bands has a local peak of 25 at 1.3 eV. For light polarised in the direction in which the crystal conducts best, the ε₂ of the transitions between bands is already over 1 at 0.3 eV, the lowest energy that is looked at, so no onset is given. A clear window, in which it stays under 1 just above the plasmon, is looked for only where the plasmon lies under 5 eV.", "At 633 nm, by axis, ε is −7.3 + 30i at 16° from c, 7.0 + 18i at 47° from a and 9.9 + 16i along b. Depending on the polarisation, the reflectance runs from 45 to 64%, a contrast of 19 points.", "The absorption of a small sphere of it in water has no strong, clear peak between 0.5 and 5 eV, but rises to 89 μm² per μm³ by 5 eV. The sphere's plasmon needs ε₁ near −3.5 and a small ε₂.", "From 1.60 eV to 2.98 eV, ε₁ is negative for one polarisation and positive for another, and that is the widest of several such stretches. But to count as hyperbolic it has to be larger in size than ε₂ in both, and no such range is 0.05 eV wide. Within that stretch it comes nearest at 2.56 eV, where ε is −8.6 + 13i at 16° from c and 6.8 + 13i at 47° from a."]}, "run_times": {"this_property": ["r²SCAN+rVV10 single point with independent-particle optics (9 atoms, 320 k-points, 145 bands, k·p interpolation between the k-points): 65 s on 16 vCPUs (AMD EPYC)."]}}